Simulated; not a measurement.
{"formula": "SrPdIn4", "space_group": "Cmcm", "property": "pair of antisites", "of": {"defect": "In and Pd on each other's sites", "charge": 0}, "method": {"name": "r²SCAN supercell, relaxed in a fixed cell", "program": "dft", "known_error": "It wasn't checked against measurement; in our tests larger cells changed it by up to 0.52 eV, and may change it by more where the two atoms aren't neighbours or leave their sites."}, "notes": ["Two nearby atoms of unlike elements, from among In, Pd and Sr, were exchanged in a supercell of 48 atoms that repeats every 11.0 Å, and all atoms were relaxed in the fixed cell.", "An element's sites are numbered in the order in which the structure lists them."], "values": {"energy_to_exchange_two_nearby_atoms_eV": 1.02}, "structure": {"cell": {"a": 4.583, "b": 17.196, "c": 7.516}, "sites": [["Sr", "4c", 0, 0.3766, 0.25], ["Pd", "4c", 0, 0.7251, 0.25], ["In", "4a", 0, 0, 0], ["In", "4c", 0, 0.5697, 0.25], ["In", "8f", 0, 0.1851, 0.0511]], "relaxed_in": "r²SCAN", "starting_structure": "a calculated one from the Materials Project"}, "ground_state": {"method": "r²SCAN", "program": "dft", "energy_above_hull_meV_per_atom": 2, "magnetic_order": "none"}, "notes_on_the_results": {"notes": ["The cheapest pair that stays exchanged is In2–Pd (2.67 Å), whose exchange takes 1.02 eV.", "The mean distance to the atoms that were nearest to each site goes from 2.67 to 2.74 Å with Pd on In2's site (1 In) and from 2.78 to 2.91 Å with In on Pd's site (1 Pd and 6 In, which end at 2.74 to 2.94 Å). The distances that shorten by 0.4 Å or more, to under 3.6 Å, are 2 In–In from 3.76 to 3.32 Å.", "A learned potential (PET-OMat) gave DFT its first guesses, and found no other low minimum by pushing the atoms around this pair, leaving aside any in which it goes back. Also relaxed: In3–Pd (2.74 Å), 0.19 eV higher; In1–Pd (4.88 Å), 0.24 eV higher; In1–Pd (5.09 Å), 0.34 eV higher; In3–Pd (2.82 Å), 0.42 eV higher; In2–Sr (3.32 Å), 0.54 eV higher; In1–Sr (3.64 Å), 1.17 eV higher; Pd–Sr (4.15 Å), 2.37 eV higher. Part of that comparison is only on the relaxation's coarser k-points. Pd–Sr (3.47 Å) doesn't count, since on relaxing one of the two atoms goes back to its own site. Further pairs were relaxed only with that potential, which puts In3–Sr (3.39 Å) and In3–Sr (3.62 Å) higher, though it can misrank them."]}, "run_times": {"this_property": ["The learned potential PET-OMat, relaxations of a supercell with an antisite pair, 2 runs (48 atoms): 37 s (10 defect positions) and 55 s (1 defect position) on 16 vCPUs (Intel Xeon).", "r²SCAN relaxation in a fixed cell, 11 runs (48 atoms, 18 k-points): from 23 s (4 steps) to 7.4 min (25 steps) on 16 vCPUs, summing to 21 min.", "r²SCAN single point, 20 runs (48 atoms): from 34 s (18 k-points, spin-polarised) to 5.6 min (140 k-points) on 16 vCPUs, summing to 39 min.", "r²SCAN single point, 2 runs (12 atoms): 20 s (72 k-points) and 5.7 min (560 k-points) on 4 vCPUs.", "Together these used 17 vCPU-hours.", "Its runs, timed or not, include those on the perfect crystal."]}}